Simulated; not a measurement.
{"formula": "Tl2GeSe3", "space_group": "P-1", "property": "electric field gradients and quadrupole couplings", "method": {"name": "r²SCAN+rVV10", "program": "dft", "known_error": "In our tests on 74 crystals, 83 quadrupole couplings of various elements lay typically 10% from the measured ones, and within 25% four times in five, though small ones can be far off."}, "notes": ["The gradients are for atoms at rest. Vzz is the tensor's principal value of largest size. A coupling is the size of eQVzz/h, for the isotope's tabulated quadrupole moment Q (Stone, IAEA, INDC(NDS)-0833, 2021). A site's number counts its element's sites in the structure's order.", "Spin–orbit coupling is left out, which can move the gradients at and beside Tl. In our tests it moved some heavy elements' by next to nothing, and Bi's in Bi₂Se₃ by over half.", "We haven't compared a gradient at Tl1 and Tl2 with measurement, so the known error doesn't cover it.", "The remaining notes are on the crystal's structure and ground state.", "The gap in r²SCAN+rVV10 is typically 20 to 30% too narrow, by our tests."], "caution": "Some of these results are doubtful; see the notes after them.", "structure": {"cell": {"a": 6.893, "b": 6.885, "c": 8.728, "alpha": 91.09, "beta": 110.97, "gamma": 113.61}, "sites": [["Tl", "2i", 0.1126, 0.4422, 0.3322], ["Tl", "2i", 0.2503, 0.1778, 0.8938], ["Ge", "2i", 0.4318, 0.0483, 0.3126], ["Se", "2i", 0.2245, 0.9656, 0.4932], ["Se", "2i", 0.2357, 0.7755, 0.0794], ["Se", "2i", 0.4842, 0.6025, 0.7353]], "relaxed_in": "r²SCAN+rVV10", "starting_structure": "a calculated one from the Materials Project"}, "values": {"sites": {"Tl1": {"Vzz_1e21_V_per_m2": 8.26, "asymmetry": 0.95}, "Tl2": {"Vzz_1e21_V_per_m2": -9.69, "asymmetry": 0.16}, "Ge": {"Vzz_1e21_V_per_m2": -5.72, "asymmetry": 0.89, "Vzz_axis": "at 29° to its shortest bond (to Se)", "isotope": "73Ge", "quadrupole_coupling_size_MHz": 27.1, "highest_NQR_line_MHz": 4.22}, "Se1": {"Vzz_1e21_V_per_m2": -31.4, "asymmetry": 0.5}, "Se2": {"Vzz_1e21_V_per_m2": 32.2, "asymmetry": 0.11}, "Se3": {"Vzz_1e21_V_per_m2": 30.9, "asymmetry": 0.17}}}, "ground_state": {"method": "r²SCAN+rVV10", "program": "dft", "energy_above_hull_meV_per_atom": 0, "magnetic_order": "none"}, "notes_on_the_results": {"notes": ["By Löwdin's projections, Ge's p orbital along the axis of Vzz holds 0.79 electrons, and the two across it 0.74 each on average. These counts move charge from anions to cations, so they compare only between sites with like neighbours, and to about 0.03 electron. In our tests an imbalance of under 0.2 electron followed the gradient poorly.", "Where the asymmetry is near 1, Vzz's sign and axis say little."]}, "run_times": {"this_property": ["r²SCAN+rVV10 single point with electric field gradients (12 atoms, 120 k-points): 11 s on 16 vCPUs (AMD EPYC).", "r²SCAN+rVV10 single point (12 atoms, 120 k-points): 18 s on 16 vCPUs (AMD EPYC).", "Together these used 7.7 vCPU-minutes."]}}